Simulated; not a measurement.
{"series": "Substitutes for P, and its vacancy, at the 30° Shockley partial (P core) in BP", "what_changes": "the defect", "about": "These values are gathered from the members' own records, and the series may have further members that aren't given here. A pair of members is compared in the methods that have both. The methods disagree on it if two put it in opposite orders, each by more than any stated margin, and it's otherwise too close to tell if one is within that margin. Signs are counted likewise. A percentage is null where the mean size is within the margin. Agreement between methods doesn't show that they're right.", "quantities": [{"quantity": "the binding energy at the best place found, with the Fermi level at mid-gap unless a note says otherwise, in eV (positive for attraction)", "methods_and_checks": ["Plane-wave PAW DFT, on periodic arrays of dislocations 1 to 4 nm apart. r²SCAN relaxed the structures, and the other methods are single points. This kind of calculation missed its small check against measurements. In Si, r²SCAN binds neutral O 44% and neutral B 90% more strongly than measured, and neutral Au 53% more weakly, though measurements average over sites. A weaker check of sites, mostly against images of nitride alloys, passed with 9 of 10: in eight cases in GaN, AlN and diamond (four from one experiment) r²SCAN puts the solute on the observed side of the core, as its size alone would, and in GaN it picks the dislocation that gathers more Al, but not the one that gathers more Mg. Binding energies in other hosts, and the charge levels, are unchecked."], "members": [{"member": "vacancy", "note": "Its charge is −1 at the core and −1 in the perfect crystal. Its record lists doubts.", "r²SCAN": 1.79, "HSE06": 1.83, "dielectric-dependent r²SCAN hybrid": 1.78}, {"member": "B", "note": "Its charge is −2 at the core and −2 in the perfect crystal. Its record lists doubts.", "r²SCAN": 1.72, "HSE06": 1.81, "dielectric-dependent r²SCAN hybrid": 1.79}, {"member": "C", "note": "Its charge is −1 at the core and −1 in the perfect crystal. Its record lists doubts.", "r²SCAN": 0.78, "HSE06": 0.81, "dielectric-dependent r²SCAN hybrid": 0.8}, {"member": "N", "note": "Its charge is −1 at the core and 0 in the perfect crystal. Its record lists doubts.", "r²SCAN": 1.12, "HSE06": 0.91, "dielectric-dependent r²SCAN hybrid": 1.09}, {"member": "O", "note": "Its charge is −1 at the core and 0 in the perfect crystal. Its record lists doubts.", "r²SCAN": 2.48, "HSE06": 2.53, "dielectric-dependent r²SCAN hybrid": 2.5}, {"member": "Si", "note": "Its charge is −1 at the core and −1 in the perfect crystal. Its record lists doubts.", "r²SCAN": 0.89, "HSE06": 0.94, "dielectric-dependent r²SCAN hybrid": 0.93}, {"member": "S", "note": "Its charge is −1 at the core and +1 in the perfect crystal. Its record lists doubts.", "r²SCAN": 1.01, "HSE06": 0.85, "dielectric-dependent r²SCAN hybrid": 0.98}, {"member": "Ga", "note": "Its charge is −2 at the core and −1 in the perfect crystal. Its record lists doubts.", "r²SCAN": 1.6, "HSE06": 1.65, "dielectric-dependent r²SCAN hybrid": 1.64}, {"member": "Ge", "note": "Its charge is −1 at the core and −1 in the perfect crystal. Its record lists doubts.", "r²SCAN": 0.92, "HSE06": 0.96, "dielectric-dependent r²SCAN hybrid": 0.95}, {"member": "As", "r²SCAN": 0.2, "HSE06": 0.2, "dielectric-dependent r²SCAN hybrid": 0.2}, {"member": "Se", "note": "Its charge is −1 at the core and +1 in the perfect crystal. Its record lists doubts.", "r²SCAN": 0.7}, {"member": "In", "note": "Its charge is −1 at the core and −1 in the perfect crystal. Its record lists doubts.", "r²SCAN": 1.61, "HSE06": 1.62, "dielectric-dependent r²SCAN hybrid": 1.63}, {"member": "Sb", "r²SCAN": 0.59, "HSE06": 0.59, "dielectric-dependent r²SCAN hybrid": 0.59}, {"member": "Te", "note": "Its charge is +1 at the core and +1 in the perfect crystal. Its record lists doubts.", "r²SCAN": 0.31, "HSE06": 0.28, "dielectric-dependent r²SCAN hybrid": 0.3}, {"member": "Bi", "r²SCAN": 0.76, "HSE06": 0.75, "dielectric-dependent r²SCAN hybrid": 0.76}]}]}